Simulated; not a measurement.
{"formula": "KCu2H3Se2O10", "space_group": "C2/m", "property": "relaxed structure and formation energy", "method": {"name": "r²SCAN+U (U = 3 eV on Cu)", "program": "dft", "known_error": "On oxides, oxysalts and halides of mono- and divalent Cu in our tests, each left out of the fit of its elements' energies, it missed measured formation enthalpies by 0.02 eV per atom on average. Its competing phases and elements may have used one too. Put on one zero, their energies agreed within 0.13 meV per atom in nine of ten, but about one magnetic run in fifty ended in another state."}, "notes": ["A learned potential took the relaxation's first steps, and DFT finished it. No distortion of lower symmetry was looked for, except any that an order of spins or orbitals brings, so the crystal may be unstable against one.", "The hull is built from a list of measured and predicted phases of these elements, in the same method. Most of those were relaxed by a learned potential and then loosely by DFT, which in a few left the potential's cell as it was.", "The energies of the metals with a U, and of O₂, F₂ and Cl₂, each have a shift that is fitted to measured formation enthalpies.", "A label such as H1 counts that element's sites, in the structure's order.", "The formation energy is relative to bcc K, Cu's fitted energy, H₂ molecules, trigonal Se and O₂'s fitted energy.", "Our list of phases has no other structure of this formula, so none was compared.", "In our tests on ten oxides and oxychlorides of divalent Cu, the gap in r²SCAN with a U missed measured ones by 0.4 eV on average, and was from 1.0 too narrow to 0.4 too wide.", "r²SCAN+U can choose the wrong magnetic order, or give one to a crystal that really has none."], "caution": "Some of these results are doubtful; see the notes after them.", "structure": {"cell": {"a": 9.112, "b": 6.43, "c": 7.88, "beta": 117.43}, "sites": [["K", "2a", 0, 0, 0], ["Cu", "4f", 0.25, 0.25, 0.5], ["H", "2c", 0, 0, 0.5], ["H", "4i", 0.1958, 0, 0.7069], ["Se", "4i", 0.4227, 0, 0.2121], ["O", "4i", 0.1506, 0, 0.5679], ["O", "4i", 0.3025, 0, 0.9837], ["O", "4i", 0.3126, 0, 0.3296], ["O", "8j", 0.0403, 0.2879, 0.2708]], "relaxed_in": "r²SCAN+U (U = 3 eV on Cu)", "before_relaxation": {"source": "a calculated one from the Materials Cloud three-dimensional crystals database, as copied in the data set Massive Atomic Diversity", "space_group": "C2/m", "cell": {"a": 9.141, "b": 6.451, "c": 7.795, "beta": 118.31}, "sites": [["K", "2a", 0, 0, 0], ["Cu", "4f", 0.25, 0.25, 0.5], ["H", "2c", 0, 0, 0.5], ["H", "4i", 0.2028, 0, 0.7133], ["Se", "4i", 0.4208, 0, 0.2096], ["O", "4i", 0.1521, 0, 0.5683], ["O", "4i", 0.2944, 0, 0.9749], ["O", "4i", 0.313, 0, 0.3319], ["O", "8j", 0.04, 0.2864, 0.2668]]}}, "values": {"formation_energy_eV_per_atom": -1.073, "energy_above_hull_meV_per_atom": 0, "band_gap_eV": 2.17, "gap_is_direct": false, "least_direct_gap_eV": 2.19, "density_g_per_cm3": 3.95, "volume_Å3_per_atom": 11.38, "magnetic_order": "ferromagnetic", "kind_of_order_is_decided_in_this_method": false, "net_moment_μB_per_formula_unit": 2.0, "dimensions_of_bonding": 3, "is_polar": false, "nearest_neighbours_Å": {"H–O": 0.98, "Se–O": 1.62, "Cu–O": 1.95, "K–O": 2.72}, "neighbours": {"K": "8 O (4 at 2.72, 2 at 2.82 and 2 at 2.84 Å)", "Cu": "6 O (2 at 1.95, 2 at 2.03 and 2 at 2.33 Å) [CuO₆ octahedron, uneven bonds, angles 82 to 98°]", "H1": "2 O at 1.22 Å (180° apart)", "H2": "1 O at 0.98 Å, facing 1 O at 1.94 Å (O–H···O 176°)", "Se": "4 O (1 at 1.62, 1 at 1.65 and 2 at 1.66 Å) [SeO₄ tetrahedron]", "O1": "2 H at 0.98 and 1.22 Å (107° apart) and 2 Cu at 2.03 Å (Cu–O–Cu 104°)", "O2": "1 Se at 1.62 Å and 1 K at 2.82 Å", "O3": "1 Se at 1.65 Å, 2 Cu at 2.33 Å and 1 K at 2.84 Å", "O4": "1 Se at 1.66 Å, 1 Cu at 1.95 Å (Se–O–Cu 126°) and 1 K at 2.72 Å"}, "shortest_distances_of_other_pairs_Å": {"Cu–Cu": 3.22, "K–Cu": 3.88}, "lowest_mixture_of_other_formulas": [{"formula": "K2Cu2(SeO4)3", "space_group": "P2_12_12_1", "share_of_atoms": 0.528, "formation_energy_eV_per_atom": -1.123, "structure_is_by_analogy": true}, {"formula": "CuSeO4·5H2O", "space_group": "P-1", "share_of_atoms": 0.35, "formation_energy_eV_per_atom": -1.022, "structure_is_from": "the Materials Project"}, {"formula": "CuSeO4", "space_group": "Pnma", "share_of_atoms": 0.067, "formation_energy_eV_per_atom": -0.8, "structure_is_from": "the Materials Project"}, {"formula": "CuO", "space_group": "C2/c", "share_of_atoms": 0.056, "formation_energy_eV_per_atom": -0.813, "structure_is_from": "the Materials Project"}], "energy_above_that_mixture_meV_per_atom": -25}, "notes_on_the_results": {"notes": ["Another state ties with parallel spins, which are shown by convention.", "The lowest orders that were compared lie within 1 meV per magnetic atom of each other, so in this method the crystal would order only below about 10 K, if at all, unless other pairs of spins couple more strongly.", "The relaxed crystal is itself among the listed phases, one from our own calculations.", "The magnetic order is undecided, since the lowest states are too close to rank with confidence.", "Occupations of the d shells' natural orbitals, out of 1 for each spin, with U = 3 eV on Cu: Cu, majority 1.00 × 3, 0.99 × 2 and minority 1.00 × 3, 0.99, 0.28.", "The electrons with a U may settle in several states, and this is the lowest that a search found in this cell.", "The band gap is indirect, from the zone-boundary point k = (0, 0, 0.5) to a point near k = (0.52, 0, −0.7). Both edges of the gap belong to the minority spin. The least direct gap within one spin lies at the zone-boundary point k = (0, 0, 0.5). Here k is in the reciprocal axes of the conventional cell."]}, "run_times": {"relaxation_and_ground_state": ["r²SCAN+U single point, 15 runs: from 7 s (18 atoms, 32 k-points, light settings) to 20 s (18 atoms, 48 k-points, spin-polarised) on 4 vCPUs (AMD EPYC), summing to 3.9 min.", "r²SCAN+U single point, 8 runs (spin-polarised): from 8 s (36 atoms, 18 k-points, light settings) to 28 s (72 atoms, 16 k-points, light settings) on 16 vCPUs (AMD EPYC), summing to 2.4 min.", "r²SCAN+U search for the lowest filling of the orbitals, 2 runs (18 atoms, spin-polarised, light settings): 13 s (15 k-points) and 17 s (16 k-points) on 4 vCPUs (AMD EPYC).", "r²SCAN+U relaxation (18 atoms, 48 k-points, spin-polarised, 7 steps): 18 s on 16 vCPUs (AMD EPYC).", "r²SCAN+U single point with band energies, 3 runs (18 atoms, 192 k-points, spin-polarised): from 20 s (bands at 34 k-points) to 28 s (bands at 109 k-points) on 16 vCPUs (AMD EPYC), summing to 70 s.", "Together these used 79 vCPU-minutes."]}}